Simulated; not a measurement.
{"title": "Co-reactant's ligand exchange, on α-cristobalite SiO₂(101) with 4.9 single silanols per nm²: first SiMeCl₃ binds at O–H and loses Cl as HCl; and in this step H₂O replaces the grafted group's Cl with OH, releasing HCl, helped by one NMe₃ from the gas, which leaves bound to the hydrogen halide", "sort": "co-reactant's ligand exchange", "process": "Steps of this sort occur in a co-reactant's half-cycle of atomic layer deposition. These molecules and this surface are one of many combinations that were calculated for comparison, and need not be a working process.", "equation": "O–SiMeCl₂* + H₂O + NMe₃ → O–SiMeCl(OH)* + NMe₃·HCl", "notation": "A star marks what is bound to the surface. The atoms before a grafted atom count the surface's hydrogens that its ligands have taken, and it may be bonded to more. Me is methyl. Energies from the gas include the helping molecule's own adsorption.", "surface": "α-cristobalite SiO₂(101) with 4.9 single silanols per nm², carrying the product of O–H* + SiMeCl₃ → O–SiMeCl₂* + HCl. Its Si atom is bonded to one O of the face's own", "molecules": ["SiMeCl₃, trichloro(methyl)silane", "H₂O, water", "NMe₃, trimethylamine"], "series": [{"series": "on α-cristobalite SiO₂(101) with 4.9 single silanols per nm²: first a precursor of Si binds at O–H and loses Cl as HCl; and in this step H₂O replaces the grafted group's Cl with OH, releasing HCl, helped by one NMe₃ from the gas, which leaves bound to the hydrogen halide", "what_changes": "the rest of the precursor", "here": "SiMeCl₃"}, {"series": "on α-cristobalite SiO₂(101) with 4.9 single silanols per nm²: first SiMeCl₃ binds at O–H and loses Cl as HCl; and in this step H₂O replaces the grafted group's Cl with OH, releasing HCl, with or without a helper, whose own adsorption counts in energies from the gas", "what_changes": "the helping molecule", "here": "one NMe₃ from the gas, which leaves bound to the hydrogen halide"}], "method": {"slab": "The slab was cut from the bulk crystal, with two sheets of tetrahedra. Its lowest layers are held at the bulk's places, and their cut bonds are capped with H. Its top was annealed with the learned potential PET-MAD-S 1.6, and r²SCAN+rVV10 then chose among several forms. The cell has r²SCAN+rVV10's own lattice constants. For this record DFT relaxed all but the 40 held atoms of the slab's 118 (Si₃₃CH₁₈O₆₄Cl₂), in a periodic cell of 12.86 by 12.86 Å at 99° (1.63 nm²) that is 27.5 Å high. Any DFT that went into making the slab beforehand, as for its lattice constants, was done in our DFT code, another plane-wave PAW code.", "dft": "Plane-wave PAW DFT in VASP 6.6.1, with a cutoff of 500 eV, the Γ point alone, Gaussian smearing of 0.01 eV and a dipole correction. Each gas is one molecule in a box, at the same cutoff. The PAW datasets are VASP's C_GW_new, Cl_h, H_GW, N_GW_new, O_GW_new and Si, whose projectors are applied in real space on slabs. Structures were converged on r²SCAN+rVV10's own forces, to 0.03 eV/Å unless a doubt says otherwise, by our optimiser, in which a learned potential only chooses the next point. Each energy is then a single point from a fresh start, with its total moment held at a whole number. Where a closed shell on a slab had orbitals that polarise easily, or a narrow gap, a start with opposed moments was tried too, and a triplet if that won, if the gap was narrow or, in r²SCAN+rVV10, if one atom had filled and empty levels close together. A molecule with a small gap was tried at other total moments. Other methods began from r²SCAN+rVV10's moments, and on a slab kept an open shell's total. The lowest state is given, and that search can miss a lower one. The values in HSE06-D3(BJ), rev-vdW-DF2 and RPBE are such single points on r²SCAN+rVV10's structures, and not those methods' own minima or saddles. RPBE has no dispersion term, so can put a state that dispersion binds, as it does a large adsorbed molecule, far too high. Short launches in RPBE start each run, seed its spins, and print the charges of r²SCAN+rVV10's orbitals, which they then hold still. Their energies and forces, of which VASP can warn, aren't used.", "search": "Paths were searched with the potential PET-MAD (PET-MAD-S 1.6, learned from r²SCAN without spin), with D3(BJ) added. From 2 choices of reacting atoms it relaxed 224 poses with the bonds half made, tried to climb from 44 of them to saddles, and drove the bonds from 20 other starts, and found 18 paths, repeats included. A second learned potential made 185 further searches for saddles and relaxed 200 poses of the adsorbed gas. 8 of the lowest paths were then tried in DFT. The record gives one that runs downhill from the gas if there is one, and otherwise the lowest, preferring those without side reactions. Each saddle has a negative curvature in DFT, and was followed down on both sides. A lower path, or another reaction altogether, may exist. Any barrier between the gas and the path's start wasn't searched for in DFT.", "clusters": "A value “on a cluster” is the slab's in HSE06-D3(BJ), plus the named method's less HSE06-D3(BJ)'s on C4H15Cl2NO2Si, which is cut from each structure around the reacting atoms, with H on its 1 cut bonds. A gas is its own cluster. Those runs are PySCF's, all-electron and scalar-relativistic (X2C), with density fitting and no counterpoise correction. The functionals are in x2c-TZVPPall with added diffuse functions, and the VV10 and rVV10 terms are evaluated on densities that were converged without them. CCSD(T) is on restricted Hartree–Fock orbitals in x2c-TZVPPall, with a frozen core, and without the empty natural orbitals that MP2 and HSE06 hardly fill. MP2 adds those orbitals and the step to x2c-QZVPPall with diffuse functions, without extrapolating. Whatever the cluster leaves out, such as most of a molecule's binding by dispersion, stays the hybrid's. As a test of the cut, the change from r²SCAN+rVV10 to HSE06-D3(BJ) in the barrier differs by 0.03 eV between cluster and slab, or 4% of that value. In six other cases, ωB97M-V's values on a cluster lay a mean 0.07 eV (6%) from its values on the whole slab in our DFT code, mostly binding more, and 0.19 eV (25%) for one adsorption.", "zero_point_terms": "They are harmonic, from the vibrations of 12 atoms at and around the reacting bonds, with all the others held. Each is for r²SCAN+rVV10's own states, and needn't suit a method whose value is between others. None is given for a value whose free molecule isn't wholly among those atoms. DFT's are from central differences of 0.03 Å, which soften the turning of an X–H, so that a free H₂'s or HF's reads up to about 200i cm⁻¹. "}, "known_errors": ["This sort of step missed our check against measurements. Against 4 measured apparent activation energies, of silanes with silica's OH and of water with Al–CH₃, with zero-point terms added, r²SCAN+rVV10 was off by 0.27 eV on average (31% of their mean size), and too low in 2. On the same structures the error was 0.26 eV (30%) in HSE06-D3(BJ), 0.28 eV (33%) in rev-vdW-DF2, 0.48 eV (56%) in RPBE. Of 5 differences over 0.3 eV between those cases, r²SCAN+rVV10 had the right sign in 3, and was off by 0.45 eV (55%) on average. One reference was measured in supercritical CO₂, and one is our slope through two measured rates. No barrier of a metal precursor, or on a nitride, was checked. As a rough test of energies, one molecule's ligand exchanges in r²SCAN+rVV10 released this share of a whole cycle's measured heat, which includes the film's condensation: 72% for Al₂O₃. These checks, and any counts of repeated searches, are from calculations in our DFT code, another code. On our DFT code's structures for 81 cases, VASP's barriers and energies differed from that code's by a mean 0.016 eV in r²SCAN+rVV10 (1.4% of their mean size), by 0.009 eV or less in HSE06-D3(BJ) and RPBE (under 1%), and by 0.031 eV in rev-vdW-DF2 (3%). In the 38 quickest of 64 cases that were repeated whole, r²SCAN+rVV10's values differed by a median 0.013 eV (1%). But three of those searches ended with another path or site, and had values up to fourfold, or 1.5 eV, apart.", "In 97 random steps of this kind, searched with one potential, a second search with twice the tries found a path more than 0.1 eV lower, or one with no barrier, in 16, where barriers averaged 0.9 eV. Three slower ones hadn't ended, and neither search can find a mechanism that wasn't among its routes.", "In our DFT code, a finer k-mesh moved barriers and reaction energies by under 0.01 eV on average (under 1%), and by 0.17 eV at most.", "Energies are electronic ones, extrapolated to no smearing, with no zero-point, thermal or entropy terms and no spin–orbit coupling. They hold for this slab and coverage, and the slab's size wasn't varied for this case."], "reacting_bonds": {"site_and_mechanism": "at the grafted Si, with NMe₃ taking the proton", "bonds_to_form": ["Si112–O119"], "bonds_to_break": ["O119–H120", "Si112–Cl118"], "pairs_that_the_search_drew_together": ["H120–N123", "H120–Cl118"]}, "outcome": "Two saddles were found on the path.", "values": [{"quantity": "barrier", "definition": "The energy of saddle 1 less that of the adsorbed complex. It's the path's largest rise from a minimum to a later saddle. The path itself starts 0.38 eV above the latter, and no barrier between those two was calculated. In RPBE, another of the path's saddles or minima gives a larger value, which is the one given.", "eV": {"r²SCAN+rVV10": 0.6, "CCSD(T) on a cluster": 0.72, "HSE06-D3(BJ)": 0.68, "rev-vdW-DF2": 0.63, "RPBE": 0.72, "ωB97M-V on a cluster": 0.68}, "agreement": "The slab's 3 methods with dispersion span 0.08 eV, or 13% of r²SCAN+rVV10's value.", "zero_point_term_to_add_eV": {"r²SCAN+rVV10": -0.05}}, {"quantity": "saddle's energy from the gas", "definition": "The energy of saddle 1 less that of the reactants apart. It's negative where the saddle lies below the gas's level. In RPBE, another of the path's saddles or minima gives a larger value, which is the one given.", "eV": {"r²SCAN+rVV10": -1.05, "CCSD(T) on a cluster": -0.85, "HSE06-D3(BJ)": -0.91, "rev-vdW-DF2": -0.97, "RPBE": 0.17, "ωB97M-V on a cluster": -0.9}, "agreement": "The slab's 3 methods with dispersion agree on the sign, and span 0.14 eV, or 13% of r²SCAN+rVV10's value. RPBE, without dispersion, has the opposite sign to r²SCAN+rVV10."}, {"quantity": "reverse barrier", "definition": "The energy of saddle 1 less that of the path's end. It's the largest such rise on the way back from the path's end. In RPBE, another of the path's saddles or minima gives a larger value, which is the one given.", "eV": {"r²SCAN+rVV10": 0.49, "CCSD(T) on a cluster": 0.53, "HSE06-D3(BJ)": 0.48, "rev-vdW-DF2": 0.41, "RPBE": 0.77, "ωB97M-V on a cluster": 0.47}, "agreement": "The slab's 3 methods with dispersion span 0.08 eV, or 16% of r²SCAN+rVV10's value.", "zero_point_term_to_add_eV": {"r²SCAN+rVV10": -0.01}}, {"quantity": "adsorption energy", "definition": "The energy of the adsorbed complex less that of the reactants apart. It's negative where the gas binds, before it reacts. Only places near the reacting sites were searched.", "eV": {"r²SCAN+rVV10": -1.66, "CCSD(T) on a cluster": -1.57, "HSE06-D3(BJ)": -1.59, "rev-vdW-DF2": -1.59, "RPBE": -0.55, "ωB97M-V on a cluster": -1.58}, "agreement": "The slab's 3 methods with dispersion agree on the sign, and span 0.07 eV, or 4% of r²SCAN+rVV10's value. RPBE, without dispersion, has the same sign as r²SCAN+rVV10."}, {"quantity": "reaction energy", "definition": "The energy of the products apart less that of the reactants apart. It's negative where the step releases energy. The surface after was relaxed from this path's end, and may not be in its lowest form.", "eV": {"r²SCAN+rVV10": -1.11, "CCSD(T) on a cluster": -0.93, "HSE06-D3(BJ)": -0.95, "rev-vdW-DF2": -1.0, "RPBE": -0.67, "ωB97M-V on a cluster": -0.91}, "agreement": "The slab's 3 methods with dispersion agree on the sign, and span 0.16 eV, or 14% of r²SCAN+rVV10's value. RPBE, without dispersion, has the same sign as r²SCAN+rVV10."}, {"quantity": "reaction energy before anything leaves", "definition": "The energy of the path's end less that of the reactants apart.", "eV": {"r²SCAN+rVV10": -1.54, "CCSD(T) on a cluster": -1.37, "HSE06-D3(BJ)": -1.38, "rev-vdW-DF2": -1.38, "RPBE": -0.6, "ωB97M-V on a cluster": -1.37}, "agreement": "The slab's 3 methods with dispersion agree on the sign, and span 0.16 eV, or 10% of r²SCAN+rVV10's value. RPBE, without dispersion, has the same sign as r²SCAN+rVV10."}, {"quantity": "desorption energy of what leaves", "definition": "The energy of the products apart less that of the path's end. It includes the surface's relaxation afterwards, and no barrier to it was searched for.", "eV": {"r²SCAN+rVV10": 0.43, "CCSD(T) on a cluster": 0.44, "HSE06-D3(BJ)": 0.43, "rev-vdW-DF2": 0.38, "RPBE": -0.07, "ωB97M-V on a cluster": 0.46}, "agreement": "The slab's 3 methods with dispersion agree on the sign, and span 0.05 eV, or 12% of r²SCAN+rVV10's value. RPBE, without dispersion, has the opposite sign to r²SCAN+rVV10."}], "notes": ["Where two minima follow each other on the path, the saddle between them wasn't located. They can differ in conformation or in bonding.", "A separate search over sites and conformers found no product of this equation alone that lies more than 0.05 eV below this path's.", "No rate is given, since the barrier or the vibrations that were calculated don't support one.", "HSE06-D3(BJ)'s exact exchange is on VASP's coarser grid (PRECFOCK = Fast). "], "states": {"about": "All of these are r²SCAN+rVV10's, unless a key names another method. An atom's number is its place in the cell, and a bonded neighbour is any atom within about 1.3 times the sum of the covalent radii, which at a saddle can be a mere contact. Energies count from the surface before the step, with any arriving gas far away. An imaginary wavenumber is from DFT's curvature along a direction that the optimiser's model gave, so its size is roughly a lower limit. Stiff vibrations are the harmonic ones above 1300 cm⁻¹, of the atoms around the reacting bonds alone. A slab's gap and edges are those of the whole thin slab at its k-points, surface states and underside included, so they aren't the material's own. Where a molecule has no bound empty level, its LUMO is a state of its box. The dipole is the whole cell's, and is positive where its positive end is on top. Bader's charges are from VASP's smooth valence density, in basins that critic2 found, and in tests lay up to 0.23 e from those of our DFT code (about 6% of Si's, and 10% of H's). ", "in_order": [{"state": "the surface before the step", "is": "a minimum", "lengths_Å": {"Si112–Cl118": 2.08}, "bonded_neighbours_Å": {"Si112": "O98 1.61, C113 1.83, Cl117 2.03, Cl118 2.08", "Cl118": "Si112 2.08"}, "bader_charges_e": {"Si112": 2.95, "Cl118": -0.75}, "gap_eV": {"r²SCAN+rVV10": 6.59, "HSE06-D3(BJ)": 7.65}, "band_edges_from_the_vacuum_eV": {"r²SCAN+rVV10": {"highest_filled": -7.94, "lowest_empty": -1.35}, "HSE06-D3(BJ)": {"highest_filled": -8.86, "lowest_empty": -1.21}}, "dipole_e_Å": 0.12}, {"state": "the first arriving gas", "is": "a molecule of H₂O", "lengths_Å": {"O119–H120": 0.96}, "stiff_vibrations_per_cm": [1629, 3778, 3882], "bonded_neighbours_Å": {"O119": "H120 0.96, H121 0.96", "H120": "O119 0.96"}, "bader_charges_e": {"O119": -1.25, "H120": 0.62}, "homo_lumo_gap_eV": {"r²SCAN+rVV10": 7.19, "HSE06-D3(BJ)": 7.95}}, {"state": "the second arriving gas", "is": "a molecule of C₃H₉N", "bonded_neighbours_Å": {"N123": "C125 1.45, C122 1.45, C124 1.45"}, "bader_charges_e": {"N123": -1.11}, "homo_lumo_gap_eV": {"r²SCAN+rVV10": 4.93, "HSE06-D3(BJ)": 5.36}}, {"state": "the adsorbed complex", "is": "a minimum off the path, the lowest that was found with the gas whole, which may lie at another site", "energy_eV": -1.66, "lengths_Å": {"O119–H120": 0.98, "H120–N123": 3.01, "N123–H108": 1.46, "O119–H101": 1.62}, "stiff_vibrations_per_cm": [1624, 3405, 3619], "bonded_neighbours_Å": {"H101": "O97 1.00", "H108": "O104 1.09", "O119": "H121 0.97, H120 0.98", "H120": "O119 0.98", "N123": "C122 1.46, C125 1.46, C124 1.47"}, "bader_charges_e": {"H101": 0.7, "H108": 0.62, "O119": -1.32, "H120": 0.66, "N123": -1.13, "sum over the atoms from the gas": 0.14}, "gap_eV": {"r²SCAN+rVV10": 5.32, "HSE06-D3(BJ)": 6.16}, "dipole_e_Å": 0.35}, {"state": "the path's start", "is": "a minimum", "energy_eV": -1.28, "lengths_Å": {"Si112–O119": 3.22, "O119–H120": 1.01, "Si112–Cl118": 2.05, "H120–N123": 1.71, "H120–Cl118": 3.34}}, {"state": "saddle 1", "is": "a saddle", "energy_eV": -1.05, "lengths_Å": {"Si112–O119": 2.18, "O119–H120": 1.08, "Si112–Cl118": 2.08, "H120–N123": 1.48, "H120–Cl118": 3.06}, "angles_deg": {"H120–O119–Si112": 118, "Cl118–Si112–O119": 82}, "stiff_vibrations_per_cm": [1343, 1687, 1795, 3687], "bonded_neighbours_Å": {"Si112": "O98 1.63, O119 2.18, C113 1.86, Cl118 2.08, Cl117 2.16", "Cl118": "Si112 2.08", "O119": "H121 0.97, H120 1.08, Si112 2.18", "H120": "O119 1.08", "N123": "C122 1.46, C125 1.47, C124 1.47"}, "bader_charges_e": {"Si112": 2.95, "Cl118": -0.75, "O119": -1.32, "H120": 0.62, "N123": -1.13}, "gap_eV": {"r²SCAN+rVV10": 5.58, "HSE06-D3(BJ)": 6.41}, "dipole_e_Å": 0.49}, {"state": "intermediate 1", "is": "a minimum", "energy_eV": -1.36, "lengths_Å": {"Si112–O119": 1.78, "O119–H120": 1.55, "Si112–Cl118": 2.09, "H120–N123": 1.08, "H120–Cl118": 3.14}}, {"state": "intermediate 2", "is": "a minimum", "energy_eV": -1.37, "lengths_Å": {"Si112–O119": 1.77, "O119–H120": 1.6, "Si112–Cl118": 2.08, "H120–N123": 1.07, "H120–Cl118": 3.03}}, {"state": "saddle 2", "is": "a saddle", "energy_eV": -1.11, "lengths_Å": {"Si112–O119": 1.73, "O119–H120": 2.05, "Si112–Cl118": 2.3, "H120–N123": 1.05, "H120–Cl118": 2.14}, "angles_deg": {"H120–O119–Si112": 108, "Cl118–Si112–O119": 82}, "stiff_vibrations_per_cm": [1369, 1489, 3007, 3662], "bonded_neighbours_Å": {"Si112": "O98 1.70, O119 1.73, C113 1.86, Cl117 2.21, Cl118 2.30", "Cl118": "Si112 2.30", "O119": "H121 0.97, Si112 1.73", "H120": "N123 1.05", "N123": "H120 1.05, C122 1.48, C125 1.49, C124 1.49"}, "bader_charges_e": {"Si112": 2.97, "Cl118": -0.75, "O119": -1.44, "H120": 0.54, "N123": -1.15}, "gap_eV": {"r²SCAN+rVV10": 5.44, "HSE06-D3(BJ)": 6.08}, "dipole_e_Å": 0.74}, {"state": "the path's end", "is": "a minimum", "energy_eV": -1.54, "lengths_Å": {"Si112–O119": 1.64, "O119–H120": 3.4, "Si112–Cl118": 3.75, "H120–N123": 1.14, "H120–Cl118": 1.72}, "stiff_vibrations_per_cm": [1453, 1470, 1785, 3675], "bonded_neighbours_Å": {"Si112": "O98 1.64, O119 1.64, C113 1.83, Cl117 2.05", "Cl118": "none", "O119": "H121 0.97, Si112 1.64", "H120": "N123 1.14", "N123": "H120 1.14, C122 1.47, C125 1.47, C124 1.47"}, "bader_charges_e": {"Si112": 3.03, "Cl118": -0.76, "O119": -1.48, "H120": 0.51, "N123": -1.15}, "gap_eV": {"r²SCAN+rVV10": 4.06, "HSE06-D3(BJ)": 4.87}, "dipole_e_Å": -0.37}, {"state": "the surface after the step", "is": "a minimum", "lengths_Å": {"Si112–O119": 1.64}, "stiff_vibrations_per_cm": [3578], "bonded_neighbours_Å": {"Si112": "O98 1.63, O119 1.64, C113 1.83, Cl117 2.05", "O119": "H121 0.97, Si112 1.64"}, "bader_charges_e": {"Si112": 3.04, "O119": -1.49}, "gap_eV": {"r²SCAN+rVV10": 6.47, "HSE06-D3(BJ)": 7.57}, "band_edges_from_the_vacuum_eV": {"r²SCAN+rVV10": {"highest_filled": -8.04, "lowest_empty": -1.58}, "HSE06-D3(BJ)": {"highest_filled": -8.98, "lowest_empty": -1.41}}, "dipole_e_Å": -0.11}, {"state": "the leaving gas", "is": "a molecule of C₃H₁₀NCl", "lengths_Å": {"H120–N123": 1.2, "H120–Cl118": 1.62}, "stiff_vibrations_per_cm": [1303, 1422, 1423], "bonded_neighbours_Å": {"Cl118": "H120 1.62", "H120": "N123 1.20, Cl118 1.62", "N123": "H120 1.20, C125 1.47, C124 1.47, C122 1.47"}, "bader_charges_e": {"Cl118": -0.73, "H120": 0.48, "N123": -1.15}, "homo_lumo_gap_eV": {"r²SCAN+rVV10": 5.31, "HSE06-D3(BJ)": 5.58}}]}, "structures": {"about": "Positions in Å of the reacting groups and the atoms that hold them, with the vacuum along +z. The slab is periodic in its plane, so two bonded atoms may be printed a cell apart. The minima and saddles are r²SCAN+rVV10's.", "the path's start": "O98 1.22 11.24 13.86; Si112 0.72 11.06 15.39; C113 0.57 9.32 15.94; Cl117 -1.15 11.91 15.56; Cl118 1.94 12.23 16.54; O119 3.67 9.77 15.35; H120 4.26 9.85 16.17; H121 4.07 9.04 14.85; C122 5.38 11.53 17.76; N123 5.46 10.13 17.36; C124 6.72 9.86 16.68; C125 5.29 9.25 18.51; H126 5.45 12.16 16.87; H127 4.43 11.72 18.26; H128 6.20 11.80 18.45; H129 6.76 8.81 16.38; H130 7.59 10.07 17.32; H131 6.78 10.48 15.78; H132 6.07 9.40 19.27; H133 5.32 8.21 18.18; H134 4.32 9.43 18.97", "saddle 1": "O98 1.22 11.25 13.78; Si112 1.05 10.98 15.37; C113 0.45 9.35 16.04; Cl117 -0.83 12.01 15.63; Cl118 2.18 12.30 16.52; O119 3.00 10.03 15.12; H120 3.46 9.57 15.99; H121 3.03 9.37 14.40; C122 3.46 9.42 18.40; N123 4.16 9.02 17.17; C124 5.50 9.61 17.13; C125 4.22 7.56 17.07; H126 3.41 10.51 18.45; H127 2.45 9.02 18.39; H128 3.98 9.04 19.29; H129 6.01 9.29 16.21; H130 6.10 9.29 17.99; H131 5.42 10.70 17.12; H132 4.79 7.12 17.90; H133 4.69 7.28 16.12; H134 3.21 7.15 17.09", "saddle 2": "O98 1.13 11.25 13.77; Si112 1.14 10.72 15.38; C113 -0.05 9.29 15.46; Cl117 -0.08 12.51 15.85; Cl118 1.71 10.80 17.60; O119 2.77 10.17 15.23; H120 3.46 9.67 17.09; H121 2.88 9.78 14.34; C122 4.32 9.14 18.87; N123 4.26 9.08 17.39; C124 5.49 9.64 16.77; C125 3.98 7.70 16.91; H126 4.44 10.18 19.17; H127 3.38 8.75 19.27; H128 5.16 8.54 19.22; H129 5.37 9.64 15.69; H130 6.35 9.03 17.06; H131 5.62 10.66 17.12; H132 4.76 7.03 17.27; H133 3.97 7.71 15.82; H134 3.00 7.40 17.30", "the path's end": "O98 1.22 11.15 13.84; Si112 1.73 10.65 15.32; C113 0.50 9.53 16.08; Cl117 2.02 12.39 16.36; Cl118 2.97 9.52 18.68; O119 3.24 10.02 15.15; H120 4.56 9.12 18.15; H121 3.41 9.21 14.65; C122 6.35 8.62 19.13; N123 5.60 8.75 17.87; C124 6.22 9.73 16.95; C125 5.38 7.45 17.22; H126 6.42 9.60 19.59; H127 5.79 7.96 19.79; H128 7.34 8.22 18.93; H129 5.57 9.86 16.09; H130 7.21 9.39 16.64; H131 6.29 10.69 17.47; H132 6.34 7.01 16.93; H133 4.76 7.60 16.34; H134 4.86 6.80 17.92"}, "run_times": ["search for the lowest product with the learned potential PET-MAD and D3(BJ), 2 runs (120 to 134 atoms): 442 to 657 s each on 16 vCPUs (AMD EPYC, Intel Xeon).", "first guesses at the step's saddles with the learned potential PET-MAD and D3(BJ), 2 runs (120 to 134 atoms): 460 to 516 s each on 16 vCPUs (AMD EPYC).", "relaxations with a learned potential, and not DFT, 3 runs (118 to 134 atoms): 20 to 66 s each on one shared H100.", "checks of the proposed structures with the learned potential PET-MAD and D3(BJ), 3 runs (120 to 134 atoms): 58 to 448 s each on 8 vCPUs (AMD EPYC, Intel Xeon).", "search for the step's paths with the learned potential PET-MAD and D3(BJ) (134 atoms): 9,857 s on 16 vCPUs (AMD EPYC).", "searches for saddles and their ends with a learned potential, and not DFT, 3 runs (134 atoms): 51 to 277 s each on one shared H100.", "single points of a molecule or a capped cluster in HSE06-D3(BJ), ωB97M-V, r²SCAN+rVV10, in a triple-zeta basis, in PySCF, 9 runs (3 to 25 atoms): 15 to 262 s each on 8 vCPUs (AMD EPYC, Intel Xeon).", "CCSD(T) of a molecule or a capped cluster in a triple-zeta basis, with MP2 in a quadruple-zeta one, in PySCF, 5 runs (3 to 15 atoms): 9 to 95 s each on 8 vCPUs (AMD EPYC, Intel Xeon).", "CCSD(T) of a molecule or a capped cluster in a triple-zeta basis, with MP2 in a quadruple-zeta one, in PySCF, 4 runs (25 atoms): 1,256 to 2,119 s each on 16 vCPUs (AMD EPYC, Intel Xeon)."]}